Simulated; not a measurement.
{"formula": "SrLaI4", "space_group": "C2/c", "property": "Seebeck coefficient against doping and temperature", "of": {"carriers": "holes"}, "method": {"name": "Boltzmann equation at a constant relaxation time, on HSE06's bands with spin–orbit coupling, as our own script fitted them to its levels and r²SCAN's", "program": "The DFT code and BoltzTraP2 26.3.1", "known_error": "In our tests on five undoped semimetals at 300 K, it had the wrong sign in two, and missed the measured coefficients by 8 to 79 μV/K, while it gave another, Fe₂VAl, a false gap of about 1 eV. In later tests with the DFT code on ScAs and WSi₂, whose bands overlap by over 1 eV, it had the right signs, and missed their small coefficients by up to 7 μV/K. In our tests on 16 doped crystals with gaps under 1 eV in r²SCAN, it missed 66 measured coefficients by 20 μV/K in the median, and nine in ten by under 70."}, "notes": ["BoltzTraP2 interpolated the bands from 603 k-points that symmetry leaves distinct, and misses further points near the edges by about 15 meV.", "Each mass is that of one parabolic band with as many holes and the same conductivity or Seebeck coefficient. Those are of the holes alone, and count the undoped crystal's own among them.", "While one sign of carrier conducts, the coefficient depends on how the relaxation time changes with energy, and not on its length. The second set of values has scattering in proportion to the density of states, which in doped crystals missed measurements by more, nearly always falling short, and sometimes had the wrong sign. Among undoped semimetals it had the measured sign in CoSi, NbP, NbAs, TaAs and ScAs, but on r²SCAN's bands not in Fe₂VAl.", "Doping only moves the Fermi level in the static crystal's bands, which is crude at 10²¹ per cm³. Phonon drag and polarons are left out, and whether the crystal can be so doped or so heated isn't calculated."], "caution": "Some of these results are doubtful; see the notes after them.", "structure": {"cell": {"a": 10.236, "b": 14.862, "c": 7.437, "beta": 124.59}, "sites": [["Sr", "4e", 0, 0.1357, 0.25], ["La", "4e", 0, 0.5001, 0.25], ["I", "8f", 0.1234, 0.321, 0.5925], ["I", "8f", 0.1936, 0.0626, 0.7631]], "relaxed_in": "r²SCAN+rVV10", "starting_structure": "a measured one from the Crystallography Open Database"}, "values": {"seebeck_coefficient_microvolt_per_K": null}, "ground_state": {"method": "r²SCAN+rVV10", "program": "dft", "energy_above_hull_meV_per_atom": 0, "magnetic_order": "none"}, "notes_on_the_results": {"notes": ["The interpolation misses further points near the edges by about 15 meV, which is more than our check allows. So the figures are only a guide, and aren't counted as this crystal's values.", "The bands are r²SCAN's, corrected by a fit to HSE06's own levels at 48 k-points. Near the edges the fit misses a point that is left out of it by about 13 meV, on average.", "The bands have an overlap of 0.07 eV, against an overlap of 0.05 eV in r²SCAN with spin–orbit coupling. A narrow gap or an overlap can change much with the method, and these results with it. HSE06 was made self-consistent on a thin k-mesh, which can widen a narrow gap by about 0.05 eV. HSE06 places f bands only roughly, so these results would be unreliable if the narrow f bands of La lay near a band edge, which this calculation doesn't tell.", "Within 0.3 eV of their top, the valence bands have maxima at the zone-boundary point k = (1, 0, −0.5) (one valley). Here k is in the reciprocal axes of the conventional cell. Valleys with a barrier of under 15 meV between them count as one.", "If the real crystal has a gap, even HSE06 may leave it too narrow or closed, since the structure was relaxed without one, which can move the bonds that set it.", "The undoped crystal's own electrons and holes change the coefficient by 10 μV/K or more up to 10²⁰ per cm³ at 300 K, up to 10²⁰ at 600 K and up to 10²⁰ at 900 K, and the second set's often at heavier doping and lower temperature too. Those values hang on the overlap, and on giving electrons and holes the same relaxation time.", "The undoped values hang on the overlap, and the coefficient above all on the assumption that electrons and holes have the same relaxation time.", "A null Seebeck coefficient at one doping is where the Fermi level would lie over 0.5 eV beyond the overlap, which wasn't calculated.", "The values without an axis are for grains of all orientations side by side. In so low a symmetry the axes are the conductivity's principal ones, which are found anew at each doping and temperature. It can conduct under 5% as well along the second and along the third as it does at best, so the coefficient there is of little use, and a few carriers of the other sign can set it.", "The highest power factor is sought among the dopings of 10¹⁷ to 10²¹ per cm³ that give the coefficient the carriers' own sign, and leave the Fermi level within 0.5 eV of the overlap. At 300, 600 and 900 K its coefficient is under 100 μV/K in size, so the carriers' own conduction of heat would leave a poor thermoelectric.", "The remaining notes are on the crystal's structure and ground state.", "The ground state's bands, in r²SCAN+rVV10, touch or overlap only slightly, and that functional can close a real gap."]}, "run_times": {"this_property": ["r²SCAN single point, 2 runs (12 atoms): 14 s (3×3×3 k-mesh) and 36 s (80 k-points) on 4 vCPUs (Intel Xeon).", "r²SCAN single point with band energies (12 atoms, 60 k-points, bands at 99 k-points): 54 s on 16 vCPUs (Intel Xeon).", "r²SCAN single point with band energies (12 atoms, 60 k-points, bands at 10 k-points): 44 s on 4 vCPUs (Intel Xeon).", "r²SCAN+SOC single point with band energies, 15 runs (12 atoms, 40 k-points): from 32 s (bands at 6 k-points) to 2.6 min (bands at 66 k-points) on 16 vCPUs, summing to 21 min.", "Gaussian-process model of a hybrid's correction to the bands, 4 runs: 3 to 6 s each on 4 vCPUs (AMD EPYC), summing to 18 s.", "HSE06+SOC single point with band energies, 6 runs (12 atoms, 12 k-points, light settings): from 1.9 min (bands at 6 k-points) to 3.7 min (bands at 9 k-points) on 32 vCPUs (Intel Xeon), summing to 15 min.", "BoltzTraP2, band interpolation and Boltzmann transport (12 atoms, 8 bands, 603 irreducible k-points): 13 s on 4 vCPUs (AMD EPYC).", "BoltzTraP2, band interpolation and search for valleys (12 atoms, 8 bands, 603 irreducible k-points): 10 s on 4 vCPUs (AMD EPYC).", "Together these used 14 vCPU-hours."]}}